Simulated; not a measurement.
{"formula": "TbAu2Al2", "space_group": "P4/nmm", "property": "optical response and colour of a metal", "method": {"name": "r²SCAN", "program": "our DFT code", "known_error": "In our tests on 21 metals, its reflectance near 633 nm missed the measured one by 4 percentage points in the median, but by 19 to 28 in copper, TiN and AuAl₂, and in an earlier test by 38 in VN."}, "notes": ["The spectrum is that of independent particles, without local fields or spin–orbit coupling. The free electrons' damping isn't calculated, but taken as 0.1 eV. The transitions between bands are smeared by 0.1 eV, and their lifetimes, which would smooth peaks and dips, are left out.", "A reflectance is a flat surface's at normal incidence, and the colour is that of its mirror reflection in daylight. They and ε are means over polarisations. The film is free-standing and has that mean ε, and the sunlight is AM1.5G. The sphere is far smaller than the wavelength, and a value for a range is a mean over photon energy. The dip is the lowest clear local minimum from 390 to 750 nm, and its place is only rough.", "r²SCAN puts the filled d bands of Au too high, so any transitions from them begin too low, in a true metal by some tenths of an eV. The 4f electrons of Tb are held in the core, so every transition from or to them is missing.", "The lowest plasmon is taken as the first energy at which ε₁ rises through zero with an ε₂ under 2, or under 5 if that zero is sharp. The strongest peak of energy loss can lie far higher. Over 8 eV ε₁ often grazes zero, so the plasmon can be many eV wide, and another zero could have counted. Its energy hasn't been tested against measurement.", "The remaining notes are on the crystal's structure and ground state.", "Tb is calculated as trivalent, with its 4f electrons held in the core, so their moment and levels are left out. Its PAW file is pslibrary's, regenerated with an added f projector that was set by agreement with VASP.", "The ground state's values with spin–orbit coupling are our DFT code's without it, plus the changes that VASP finds in r²SCAN, since our DFT code can't add it with our PAW files that hold 4f electrons in the core."], "values": {"unscreened_plasma_energy_of_free_electrons_eV": 5.56, "least_unscreened_plasma_energy_over_polarisations_eV": 4.7, "polarisation_of_plasmon_and_onset": "across c", "lowest_plasmon_eV": 12.53, "interband_onset_eV": null, "reflectance_percent": {"450 nm": 46, "550 nm": 47, "633 nm": 58, "650 nm": 59}, "permittivity_at_633_nm": {"ε1": -5.9, "ε2": 11}, "dip_in_reflectance": {"wavelength_nm": 410, "reflectance_percent": 39}, "interband_ε2": {"0.5 eV": 53, "0.75 eV": 30, "1 eV": 25, "1.25 eV": 25, "1.5 eV": 19, "2 eV": 11, "3 eV": 9.0, "5 eV": 7.7}, "plasmonic_quality_−ε1/ε2_at_633_nm": 0.52, "colour_CIELAB": {"L*": 75, "a*": 7, "b*": 4, "C*": 8}, "sunlight_absorbed_by_an_opaque_piece_percent": 37, "daylight_through_a_10_nm_film_percent": 39, "width_of_hyperbolic_range_eV": 0.0, "absorption_of_a_small_sphere_in_water_um2_per_um3": {"400 to 700 nm": 23, "700 to 1350 nm": 5.5}, "mean_interband_ε2_from_800_to_2500_nm": 28}, "structure": {"origin_choice": 2, "cell": {"a": 4.314, "c": 10.464}, "sites": [["Tb", "2c", 0.25, 0.25, 0.249], ["Au", "2a", 0.75, 0.25, 0], ["Au", "2c", 0.25, 0.25, 0.6333], ["Al", "2b", 0.75, 0.25, 0.5], ["Al", "2c", 0.25, 0.25, 0.868]], "relaxed_in": "r²SCAN", "starting_structure": "a calculated one from the Materials Project"}, "ground_state": {"method": "r²SCAN", "program": "our DFT code", "energy_above_hull_meV_per_atom": 0, "magnetic_order_without_4f_moments": "none"}, "notes_on_the_results": {"notes": ["The free electrons' plasma energy is 5.56 eV (5.9 across c and 4.7 along c). The plasmon is given for light polarised across c, where the crystal conducts best. That polarisation's ε₁ first rises through zero at 2.93 eV, but with an ε₂ of 8.2 that is too damped to count as a plasmon. The lowest zero that is sharp, or has little loss, is the plasmon at 12.53 eV.", "Up to 8 eV, the mean ε₂ of the transitions between bands has a local peak of 11 at 4.0 eV. For light polarised across c, the ε₂ of the transitions between bands is already over 1 at 0.3 eV, the lowest energy that is looked at, so no onset is given. A clear window, in which it stays under 1 just above the plasmon, is looked for only where the plasmon lies under 5 eV.", "At 633 nm, depending on the polarisation, it reflects 55% across c and 64% along c, a contrast of 9 points.", "Between 0.5 and 5 eV, a small sphere of it in water absorbs with its most prominent peak at 2.24 eV, where its cross-section for each volume is 25 μm² per μm³ and ε is −2.6 + 7.2i for the polarisation that absorbs most. By 5 eV that cross-section has risen further, to 69. The sphere's plasmon needs ε₁ near −3.5 and a small ε₂.", "From 2.38 eV to 2.93 eV, ε₁ is negative for one polarisation and positive for another, and that is the widest of several such stretches. But to count as hyperbolic it has to be larger in size than ε₂ in both, and no such range is 0.05 eV wide. Within that stretch it comes nearest at 2.56 eV, where ε is −2.7 + 13i across c and 2.0 + 10i along c."]}, "run_times": {"this_property": ["Our DFT code, r²SCAN single point with independent-particle optics (10 atoms, 294 k-points, 67 empty bands): 13 min on 4 vCPUs (AMD EPYC)."]}}